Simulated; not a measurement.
{"formula": "Hf2NiAl3", "space_group": "R-3m", "property": "relaxed structure and formation energy", "method": {"name": "r²SCAN", "program": "dft", "known_error": "On magnetic metals in our tests, it missed measured formation enthalpies by 0.08 eV per atom and volumes by 2% on average. Its competing phases and elements may have used any of our builds. Put on one zero, their energies agreed within 0.13 meV per atom in nine of ten, but about one magnetic run in fifty ended in another state."}, "notes": ["A learned potential took the relaxation's first steps, and DFT finished it. No distortion of lower symmetry was looked for, except any that an order of spins or orbitals brings, so the crystal may be unstable against one.", "The values with spin–orbit coupling rest on a further run, with no atom moved and the spins started along c. All the others leave it out.", "The hull is built from a list of measured and predicted phases of these elements, in the same method. Most of those were relaxed by a learned potential and then loosely by DFT, which in a few left the potential's cell as it was.", "In our tests the cohesive energies of 22 transition metals missed by 0.4 eV per atom on average, and a compound carries its elements' errors in proportion.", "The states at the Fermi level are averaged over about 0.1 eV.", "The formation energy is relative to hcp Hf, ferromagnetic fcc Ni and fcc Al.", "The relaxed crystal is itself among the listed phases, one from the Materials Project."], "caution": "Some of these results are doubtful; see the notes after them.", "values": {"formation_energy_eV_per_atom": -0.588, "energy_above_hull_meV_per_atom": 11, "cohesive_energy_eV_per_atom": 5.28, "band_gap_eV": 0.0, "states_at_fermi_level_per_eV_per_atom": 0.32, "unenhanced_sommerfeld_coefficient_mJ_per_K2_per_mol_of_atoms": 0.74, "density_g_per_cm3": 8.53, "volume_Å3_per_atom": 16.11, "magnetic_order": "antiferromagnetic", "kind_of_order_is_decided_in_this_method": true, "net_moment_μB_per_formula_unit": 0.0, "formation_energy_with_spin_orbit_eV_per_atom": -0.589, "band_gap_with_spin_orbit_eV": 0.0, "states_at_fermi_level_with_spin_orbit_per_eV_per_atom": 0.32, "dimensions_of_bonding": 3, "is_polar": false, "nearest_neighbours_Å": {"Ni–Al": 2.55, "Hf–Al": 2.96}, "neighbours": {"Hf": "9 Al (3 at 2.96 and 6 at 3.04 Å), 3 Ni at 3.05 Å and 4 Hf (1 at 3.12 and 3 at 3.17 Å)", "Ni": "6 Al at 2.55 Å and 6 Hf at 3.05 Å [icosahedron]", "Al": "2 Ni at 2.55 Å, 4 Al at 2.60 Å and 6 Hf (2 at 2.96 and 4 at 3.04 Å) [icosahedron]"}, "lowest_mixture_of_other_formulas": [{"formula": "Hf4NiAl7", "space_group": "Pm", "share_of_atoms": 0.667, "formation_energy_eV_per_atom": -0.561, "structure_is_from": "our own calculations"}, {"formula": "HfNiAl", "space_group": "P-62m", "share_of_atoms": 0.333, "formation_energy_eV_per_atom": -0.674, "structure_is_from": "the Materials Project"}], "energy_above_that_mixture_meV_per_atom": 11}, "structure": {"cell": {"a": 5.21, "c": 12.341}, "sites": [["Hf", "6c", 0, 0, 0.3735], ["Ni", "3a", 0, 0, 0], ["Al", "9d", 0.5, 0, 0.5]], "relaxed_in": "r²SCAN", "before_relaxation": {"source": "a calculated one from the Materials Project", "space_group": "R-3m", "cell": {"a": 5.216, "c": 12.253}, "sites": [["Hf", "6c", 0, 0, 0.3735], ["Ni", "3a", 0, 0, 0], ["Al", "9d", 0.5, 0, 0.5]]}}, "notes_on_the_results": {"notes": ["Another structure of this formula, one built by analogy with a form of Hf₂PdAl₃, in space group P6_3/mmc, lies 7 meV per atom above the crystal.", "Only some starts reach its moments, and DFT often gives such a metal moments that the real one lacks, so this one's may not be real."]}, "run_times": {"relaxation_and_ground_state": ["r²SCAN single point, 17 runs: from 6 s (6 atoms, 400 k-points, light settings) to 55 s (12 atoms, 200 k-points, spin-polarised, light settings) on 4 vCPUs, summing to 4.8 min.", "r²SCAN relaxation, 3 runs: from 7 s (6 atoms, 432 k-points, 4 steps) to 17 s (12 atoms, 196 k-points, spin-polarised, 5 steps) on 4 vCPUs, summing to 35 s.", "r²SCAN single point with band energies (12 atoms, 512 k-points, bands at 150 k-points, spin-polarised): 50 s on 4 vCPUs (Intel Xeon 6975P-C).", "r²SCAN single point with density of states (12 atoms, 108 k-points, 864-point k-mesh for the density of states, spin-polarised): 42 s on 4 vCPUs (AMD EPYC).", "r²SCAN+SOC single point with density of states (12 atoms, 108 k-points, 864-point k-mesh for the density of states): 80 s on 16 vCPUs (AMD EPYC 9R45).", "Together these used 49 vCPU-minutes."]}}